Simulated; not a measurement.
{"formula": "PdPtAuBi", "space_group": "F-43m", "property": "Mössbauer parameters", "of": {"nucleus": "197Au"}, "method": {"name": "r²SCAN", "program": "dft", "known_error": "In our tests on ten salts, and no alloy, its splittings missed the measured ones by 0.4 mm/s on average, and by as much where they were small."}, "notes": ["The parameters are for atoms at rest. They are calculated with harder PAW data than usual. Velocities are for the γ ray of 77.3 keV.", "The values leave out spin–orbit coupling."], "values": {"sites": {"Au": {"isomer_shift_mm_per_s": null, "quadrupole_splitting_mm_per_s": 0}}}, "structure": {"cell": {"a": 6.651}, "sites": [["Pd", "4a", 0, 0, 0], ["Pt", "4b", 0.5, 0.5, 0.5], ["Au", "4c", 0.25, 0.25, 0.25], ["Bi", "4d", 0.75, 0.75, 0.75]], "relaxed_in": "r²SCAN", "starting_structure": "a calculated one from the Alexandria database"}, "ground_state": {"method": "r²SCAN", "program": "dft", "energy_above_hull_meV_per_atom": 109, "magnetic_order": "none"}, "notes_on_the_results": {"notes": ["At Au the isomer shift comes out as −0.14 mm/s.", "By Löwdin's projections, Au's d orbitals hold 9.74 electrons. These counts move charge from anions to cations, so they compare only between sites with like neighbours, and to about 0.03 electron.", "The isomer shift is against a source in Pt, from the density at the nucleus by a straight line that is fitted to the measured shifts of 12 sites. It misses those by nearly a fifth of their range, so the shift isn't given as a value."]}, "run_times": {"this_property": ["r²SCAN single point with electric field gradients, 2 runs (4 atoms, 800 eV cutoff): 34 s (5,488 k-points) and 2.0 min (24×24×24 k-mesh) on 4 vCPUs.", "r²SCAN single point (4 atoms, 14×14×14 k-mesh): 15 s on 4 vCPUs (AMD EPYC).", "Together these used 11 vCPU-minutes."]}}